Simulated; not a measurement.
{"series": "Permittivity and gap: Ruddlesden–Popper Sr₄Ti₃O₁₀ with n times 1 Pb for Sr, in the lowest arrangement found, stress-free", "what_changes": "the share", "about": "These values are gathered from the members' own records, and the series may have further members that aren't given here. A pair of members is compared in the methods that have both. The methods disagree on it if two put it in opposite orders, each by more than any stated margin, and it's otherwise too close to tell if one is within that margin. Signs are counted likewise. A percentage is null where the mean size is within the margin. Agreement between methods doesn't show that they're right.", "quantities": [{"quantity": "1000 over the mean static permittivity", "methods_and_checks": [{"for": ["n = 0"], "about": "DFT in VASP at 0 K, in small ordered cells, from structures that the learned potential PET-MAD proposed. Each functional has its own relaxations. A ferroelectric cell's permittivity is that of one frozen domain. So a dopant or strain that makes it more polar can lower it here, and yet raise it at room temperature, by bringing the Curie point nearer. No such permittivity has a check against measurements. Of the checks against measurements that bear on such cells, r²SCAN+rVV10 passed 2 and missed 2, as the members' records say."}, {"for": ["n = 1 in 2 formula units, Sr₇PbTi₆O₂₀", "n = 2 in 2 formula units, Sr₆Pb₂Ti₆O₂₀", "n = 4 in 2 formula units, Sr₄Pb₄Ti₆O₂₀"], "about": "DFT in VASP at 0 K, in small ordered cells, from structures that the learned potential PET-MAD proposed. Each functional has its own relaxations. A ferroelectric cell's permittivity is that of one frozen domain. So a dopant or strain that makes it more polar can lower it here, and yet raise it at room temperature, by bringing the Curie point nearer. No such permittivity has a check against measurements. Of the checks against measurements that bear on such cells, r²SCAN+rVV10 passed 2 and missed 3, as the members' records say. It missed the check of changes with doping and alloying. A doped cell is one arrangement in one shape of cell, either of which can decide the sign of a change."}], "members": [{"member": "n = 0", "note": "Its own record lists a doubt.", "PBEsol": 2.0, "LDA": 6.7}, {"member": "n = 1 in 2 formula units, Sr₇PbTi₆O₂₀", "note": "By formal charges, its ions' shifts give a polarisation in µC/cm² of 5.9 in r²SCAN+rVV10, 6.1 in PBEsol and 4.5 in the LDA. Its own record lists a doubt.", "PBEsol": 3.2, "LDA": 6.6}, {"member": "n = 2 in 2 formula units, Sr₆Pb₂Ti₆O₂₀", "note": "As the cell repeats, its added Pb atoms form endless rows of sites under 4 Å apart. By formal charges, its ions' shifts give a polarisation in µC/cm² of 0 in r²SCAN+rVV10, 1.4 in PBEsol and 0 in the LDA. Its own record lists a doubt.", "PBEsol": 4.0, "LDA": 7.4}, {"member": "n = 4 in 2 formula units, Sr₄Pb₄Ti₆O₂₀", "note": "As the cell repeats, its added Pb atoms form endless sheets of sites under 4 Å apart. By formal charges, its ions' shifts give a polarisation in µC/cm² of 4.9 in r²SCAN+rVV10, 5.7 in PBEsol and 2.9 in the LDA. Its own record lists a doubt.", "PBEsol": 8.6, "LDA": 7.7}], "agreement": {"margin": 0.3, "all methods": {"on_each_member's_sign": {"agree": 4, "disagree": 0}, "on_each_pair's_order": {"agree": 2, "disagree": 2, "too_close_to_tell": 2}}}}, {"quantity": "the permittivity between fields of ±1 MV/cm along the most polarisable axis", "methods_and_checks": [{"for": ["n = 0"], "about": "DFT in VASP at 0 K, in small ordered cells, from structures that the learned potential PET-MAD proposed. Each functional has its own relaxations. Of the checks against measurements that bear on such cells, r²SCAN+rVV10 passed none and missed 1, as the members' records say."}, {"for": ["n = 1 in 2 formula units, Sr₇PbTi₆O₂₀", "n = 2 in 2 formula units, Sr₆Pb₂Ti₆O₂₀", "n = 4 in 2 formula units, Sr₄Pb₄Ti₆O₂₀"], "about": "DFT in VASP at 0 K, in small ordered cells, from structures that the learned potential PET-MAD proposed. Each functional has its own relaxations. Of the checks against measurements that bear on such cells, r²SCAN+rVV10 passed none and missed 1, as the members' records say. A doped cell is one arrangement in one shape of cell, either of which can decide the sign of a change."}], "members": [{"member": "n = 0", "note": "Its own record lists a doubt.", "PBEsol": 172.0, "LDA": 135.0}, {"member": "n = 1 in 2 formula units, Sr₇PbTi₆O₂₀", "note": "Its own record lists a doubt.", "PBEsol": 185.0, "LDA": 149.0}, {"member": "n = 2 in 2 formula units, Sr₆Pb₂Ti₆O₂₀", "note": "As the cell repeats, its added Pb atoms form endless rows of sites under 4 Å apart. Its own record lists a doubt.", "PBEsol": 171.0, "LDA": 139.0}, {"member": "n = 4 in 2 formula units, Sr₄Pb₄Ti₆O₂₀", "note": "As the cell repeats, its added Pb atoms form endless sheets of sites under 4 Å apart. Its own record lists a doubt.", "PBEsol": 123.0, "LDA": 117.0}], "agreement": {"margin": 4.5, "all methods": {"on_each_member's_sign": {"agree": 4, "disagree": 0}, "on_each_pair's_order": {"agree": 5, "disagree": 0, "too_close_to_tell": 1}}}}, {"quantity": "the gap, in eV", "methods_and_checks": [{"for": ["n = 0"], "about": "DFT in VASP at 0 K, in small ordered cells, from structures that the learned potential PET-MAD proposed. Each functional has its own relaxations, but for the hybrids and any G₀W₀, which are on the r²SCAN+rVV10 structures. Of the checks against measurements that bear on such cells, HSE06 passed 1 and missed none, as the members' records say."}, {"for": ["n = 1 in 2 formula units, Sr₇PbTi₆O₂₀", "n = 2 in 2 formula units, Sr₆Pb₂Ti₆O₂₀", "n = 4 in 2 formula units, Sr₄Pb₄Ti₆O₂₀"], "about": "DFT in VASP at 0 K, in small ordered cells, from structures that the learned potential PET-MAD proposed. Each functional has its own relaxations, but for the hybrids and any G₀W₀, which are on the r²SCAN+rVV10 structures. Of the checks against measurements that bear on such cells, HSE06 passed 1 and missed none, as the members' records say. A doped cell is one arrangement in one shape of cell, either of which can decide the sign of a change."}], "members": [{"member": "n = 0", "note": "Its own record lists a doubt.", "PBEsol": 1.87, "LDA": 1.88, "HSE06": 3.4, "dielectric-dependent hybrid": 3.45}, {"member": "n = 1 in 2 formula units, Sr₇PbTi₆O₂₀", "note": "Its own record lists a doubt.", "PBEsol": 1.41, "LDA": 1.3, "HSE06": 2.58, "dielectric-dependent hybrid": 2.67}, {"member": "n = 2 in 2 formula units, Sr₆Pb₂Ti₆O₂₀", "note": "As the cell repeats, its added Pb atoms form endless rows of sites under 4 Å apart. Its own record lists a doubt.", "PBEsol": 1.57, "LDA": 1.46, "HSE06": 2.72, "dielectric-dependent hybrid": 2.75}, {"member": "n = 4 in 2 formula units, Sr₄Pb₄Ti₆O₂₀", "note": "As the cell repeats, its added Pb atoms form endless sheets of sites under 4 Å apart. Its own record lists a doubt.", "PBEsol": 1.96, "LDA": 1.68, "HSE06": 3.23, "dielectric-dependent hybrid": 3.15}], "agreement": {"margin": 0.02, "all methods": {"on_each_member's_sign": {"agree": 4, "disagree": 0}, "on_each_pair's_order": {"agree": 5, "disagree": 1}}}}]}